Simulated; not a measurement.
{"formula": "CuMg14FeO16", "space_group": "Pmmm", "property": "electric field gradients and quadrupole couplings", "method": {"name": "r²SCAN+U (U = 2.5 eV on Fe)", "program": "dft", "known_error": "In our tests on 74 crystals, none a known magnet or with a U, 83 quadrupole couplings lay typically 10% from the measured ones, but small ones can be far off, and in four salts with nearly degenerate d orbitals Fe's Mössbauer splittings were mostly 1.6 to 3 times too large."}, "notes": ["The gradients are for atoms at rest. Vzz is the tensor's principal value of largest size. A coupling is the size of eQVzz/h, for the isotope's tabulated quadrupole moment Q (Stone, IAEA, INDC(NDS)-0833, 2021). A site's number counts its element's sites in the structure's order.", "The gradients are those of the magnetic state, whose order, uneven filling of the orbitals or slight distortion can give a site a gradient or an asymmetry that the structure's symmetry forbids. Where it makes a site's atoms differ, the largest is given. An NQR line leaves out the hyperfine field of that order, which would split it.", "The remaining notes are on the crystal's structure and ground state.", "r²SCAN binds monovalent Cu in oxides too weakly against divalent Cu and the metal, by about 0.1 eV for each Cu atom in our test against measurement. So it makes Cu₂O unstable against CuO and Cu, though the real one is stable.", "r²SCAN+U can choose the wrong magnetic order, or give one to a crystal that really has none."], "caution": "Some of these results are doubtful; see the notes after them.", "values": {"sites": {"Cu": {"Vzz_1e21_V_per_m2": 9.99, "asymmetry": 0.65, "Vzz_axis": "along a (towards a neighbouring O)", "isotope": "63Cu", "quadrupole_coupling_size_MHz": 53.1, "highest_NQR_line_MHz": 28.4}, "Mg1": {"Vzz_1e21_V_per_m2": -0.22, "asymmetry": 0.94, "isotope": "25Mg", "quadrupole_coupling_size_MHz": 1.08, "highest_NQR_line_MHz": 0.288}, "Mg2": {"Vzz_1e21_V_per_m2": -0.36, "asymmetry": 0.65, "isotope": "25Mg", "quadrupole_coupling_size_MHz": 1.73, "highest_NQR_line_MHz": 0.484}, "Mg3": {"Vzz_1e21_V_per_m2": -0.16, "asymmetry": 0.24, "isotope": "25Mg", "quadrupole_coupling_size_MHz": 0.755, "highest_NQR_line_MHz": 0.224}, "Mg4": {"Vzz_1e21_V_per_m2": -0.15, "asymmetry": 0.8, "isotope": "25Mg", "quadrupole_coupling_size_MHz": 0.709, "highest_NQR_line_MHz": 0.194}, "Mg5": {"Vzz_1e21_V_per_m2": -0.24, "asymmetry": 0.45, "isotope": "25Mg", "quadrupole_coupling_size_MHz": 1.17, "highest_NQR_line_MHz": 0.338}, "Mg6": {"Vzz_1e21_V_per_m2": 0.24, "asymmetry": 0.83, "isotope": "25Mg", "quadrupole_coupling_size_MHz": 1.17, "highest_NQR_line_MHz": 0.317}, "Mg7": {"Vzz_1e21_V_per_m2": -0.18, "asymmetry": 0.84, "isotope": "25Mg", "quadrupole_coupling_size_MHz": 0.882, "highest_NQR_line_MHz": 0.24}, "Fe": {"Vzz_1e21_V_per_m2": 9.31, "asymmetry": 0.15}, "O1": {"Vzz_1e21_V_per_m2": 6.29, "asymmetry": 0.06, "isotope": "17O", "quadrupole_coupling_size_MHz": 3.89, "highest_NQR_line_MHz": 1.17}, "O2": {"Vzz_1e21_V_per_m2": 2.38, "asymmetry": 0.24, "isotope": "17O", "quadrupole_coupling_size_MHz": 1.48, "highest_NQR_line_MHz": 0.438}, "O3": {"Vzz_1e21_V_per_m2": -0.24, "asymmetry": 0.38, "isotope": "17O", "quadrupole_coupling_size_MHz": 0.148, "highest_NQR_line_MHz": 0.043}, "O4": {"Vzz_1e21_V_per_m2": -0.3, "asymmetry": 0.87, "isotope": "17O", "quadrupole_coupling_size_MHz": 0.185, "highest_NQR_line_MHz": 0.05}, "O5": {"Vzz_1e21_V_per_m2": 2.1, "asymmetry": 0.09, "isotope": "17O", "quadrupole_coupling_size_MHz": 1.3, "highest_NQR_line_MHz": 0.39}, "O6": {"Vzz_1e21_V_per_m2": 1.13, "asymmetry": 0.43, "isotope": "17O", "quadrupole_coupling_size_MHz": 0.698, "highest_NQR_line_MHz": 0.203}, "O7": {"Vzz_1e21_V_per_m2": 3.0, "asymmetry": 0.04, "isotope": "17O", "quadrupole_coupling_size_MHz": 1.85, "highest_NQR_line_MHz": 0.556}, "O8": {"Vzz_1e21_V_per_m2": -0.17, "asymmetry": 0.34, "isotope": "17O", "quadrupole_coupling_size_MHz": 0.104, "highest_NQR_line_MHz": 0.03}, "O9": {"Vzz_1e21_V_per_m2": 0.12, "asymmetry": 0.4, "isotope": "17O", "quadrupole_coupling_size_MHz": 0.071, "highest_NQR_line_MHz": 0.021}}}, "structure": {"cell": {"a": 4.201, "b": 8.446, "c": 8.447}, "sites": [["Cu", "1a", 0, 0, 0], ["Mg", "1e", 0, 0.5, 0], ["Mg", "1g", 0, 0.5, 0.5], ["Mg", "2o", 0.5, 0.2488, 0], ["Mg", "2p", 0.5, 0.2511, 0.5], ["Mg", "2s", 0.5, 0, 0.2473], ["Mg", "2t", 0.5, 0.5, 0.2494], ["Mg", "4u", 0, 0.2503, 0.2485], ["Fe", "1c", 0, 0, 0.5], ["O", "1b", 0.5, 0, 0], ["O", "1d", 0.5, 0, 0.5], ["O", "1f", 0.5, 0.5, 0], ["O", "1h", 0.5, 0.5, 0.5], ["O", "2m", 0, 0.2543, 0], ["O", "2n", 0, 0.2553, 0.5], ["O", "2q", 0, 0, 0.2611], ["O", "2r", 0, 0.5, 0.2498], ["O", "4v", 0.5, 0.2487, 0.2499]], "relaxed_in": "r²SCAN+U (U = 2.5 eV on Fe)", "starting_structure": "a calculated one from the Materials Project"}, "ground_state": {"method": "r²SCAN+U", "program": "dft", "energy_above_hull_meV_per_atom": 35, "magnetic_order": "ferrimagnetic", "kind_of_order_is_decided_in_this_method": false}, "notes_on_the_results": {"notes": ["At Cu, a coarser mesh of k-points changes the gradient by 7%.", "By Löwdin's projections, Cu's d orbitals hold 9.54 electrons, and dxy + dx²−y² − (dxz + dyz)/2 − dz² is +0.27, with z along the axis of Vzz. These counts move charge from anions to cations, so they compare only between sites with like neighbours, and to about 0.03 electron. A positive imbalance makes Vzz more positive, but uneven p orbitals, which aren't counted, often outweigh it.", "At Mg1, Mg2, Mg3, Mg4, Mg5, Mg6, Mg7, Fe, O1, O2, O3, O4, O5, O6, O7, O8 and O9, a coarser mesh of k-points may change the gradient by up to a quarter, or by 0.04 × 10²¹ V/m² where it is small.", "Where the asymmetry is near 1, Vzz's sign and axis say little.", "The remaining notes are on the crystal's structure and ground state.", "The magnetic order is undecided, since the lowest states are too close to rank with confidence.", "The electrons with a U may settle in several states, and this is the lowest that a search found in this cell.", "The ground state's Fermi level lies about 0.8 eV below a gap of about 1.4 eV, with 1 hole between them for every 32 atoms.", "The crystal comes out as a metal with its U, which suits insulators: a U favours moments, and an order of charges or orbitals that would open a gap can be missed."]}, "run_times": {"this_property": ["r²SCAN+U single point with electric field gradients, 2 runs (32 atoms, spin-polarised): 35 s (192 k-points) and 82 s (350 k-points) on 16 vCPUs (AMD EPYC).", "r²SCAN+U single point (32 atoms, 720 k-points, spin-polarised): 4.9 min on 16 vCPUs (Intel Xeon).", "Together these used 1.8 vCPU-hours."]}}